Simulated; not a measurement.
{"formula": "CdPtGeO5", "space_group": "C2/c", "property": "point defect", "of": {"defect": "interstitial H"}, "method": {"name": "HSE06 supercell at one k-point, with the atoms held where r²SCAN left them after a search in PBEsol, and corrected for its size", "program": "VASP 6.6.1, with our DFT code for the band gap and the permittivities, and pydefect 0.10.1 for the correction"}, "notes": ["Charges from +1 to −1 were calculated, in a supercell of 80 atoms whose images lie 10.1 Å apart. There, at one mean-value k-point, away from Γ, VASP relaxed twelve defect structures with PBEsol, and then, with r²SCAN, the best at each charge that the defect held. A relaxation stops, often at its first step in the second functional, once it is predicted to gain under 4 meV more in the first or 8 meV in the second, and that gain is counted. One that runs out of steps may have up to 50 meV left. The size correction (after Kumagai and Oba) uses a static permittivity of 9.5 to 16.1 by axis.", "Only its likeliest places were calculated, so a lower one may have been missed. Only the nearest neighbours are listed, so longer bonds may be left out.", "The remaining notes are on the crystal's structure and ground state.", "The gap of an oxide of Zn, Cd, In or tetravalent Sn in r²SCAN is often half the real one."], "caution": "Some of these results are doubtful; see the notes after them.", "structure": {"cell": {"a": 6.69, "b": 8.858, "c": 7.206, "beta": 114.86}, "sites": [["Cd", "4e", 0, 0.3355, 0.25], ["Pt", "4a", 0, 0, 0], ["Ge", "4e", 0, 0.6848, 0.25], ["O", "4e", 0, 0.0933, 0.25], ["O", "8f", 0.1149, 0.2054, 0.6159], ["O", "8f", 0.1835, 0.4458, 0.9252]], "relaxed_in": "r²SCAN", "starting_structure": "a calculated one from the Alexandria database"}, "values": {"host_band_gap_eV": 2.36, "stable_charges": [1, -1], "further_charges_may_be_stable": true, "transition_levels": [{"charges": "+1/-1", "above_valence_band_eV": 1.7, "below_conduction_band_eV": 0.66}]}, "ground_state": {"method": "r²SCAN", "program": "our DFT code", "energy_above_hull_meV_per_atom": 38, "magnetic_order": "none"}, "notes_on_the_results": {"notes": ["VASP then ran HSE06 on four of the defect's structures and on the perfect cell, with the atoms held. Those are the states that were stable in r²SCAN or might become so, and the hybrid hasn't tested any other charge. The valence-band top is the perfect cell's highest level, moved by r²SCAN's step from its k-point to the true top, and the gap of 2.4 eV is HSE06's by our DFT code. These values leave out spin–orbit coupling, which widens the ground state's gap by 0.07 eV.", "As the Fermi level rises through the gap, the defect's charge goes from +1 to −1. (+1/−1) lies 1.70 eV above the valence-band top and 0.66 eV below the conduction-band bottom. It takes more than one electron at once, but there the charge 0 lies 0.02 eV higher, so near that a negative U isn't shown.", "Counting from the valence-band top, the study from r²SCAN's energies, in the same gap, has (+1/0) at 1.68 eV; (0/−1) at 1.69 eV. That study's energy at a charge of 0 isn't plain r²SCAN's, whose self-interaction tends to spread a carrier. The trapped electron's energy is taken from its orbital, as calculated in the same structure without that carrier.", "At a charge of +1, it has 1 O at 1.00 Å. At a charge of −1, it has 1 O at 1.07 Å, and 3 O atoms have moved 0.6 to 0.8 Å off their sites.", "At a charge of 0, HSE06 leaves a force of 0.8 eV/Å, net of any in the perfect cell, on an atom of a localised state that misses being stable by 0.02 eV, so that state might gain up to some tenths of an eV by relaxing. With self-interaction taken out, the study in r²SCAN traps an electron 0.69 eV from the conduction-band bottom, at a charge of 0. Methods can differ by half an eV or more on such a carrier, even on one structure."], "on_the_method": {"known_error": "This sort of defect wasn't checked systematically, but donors' levels deeper than 0.1 eV were 0.3 eV from measured ones on average, and anion vacancies' 0.5 eV."}}, "run_times": {"this_property": ["Our DFT code, r²SCAN single point (16 atoms, 48 k-points): 11 s on 4 vCPUs (Intel Xeon).", "Our DFT code, HSE06 single point with band energies (16 atoms, 84 k-points, bands at 4 k-points): 83 s on 16 vCPUs (AMD EPYC).", "Our DFT code, r²SCAN single point with band energies (16 atoms, 120 k-points, bands at 4 k-points): 18 s on 4 vCPUs (Intel Xeon).", "Our DFT code, r²SCAN DFPT Γ-point phonons, permittivity and Born charges with their ground state (16 atoms, 144 k-points, further k-points of its own for the field's response): 2.0 min on 16 vCPUs (AMD EPYC).", "pydefect, finite-size charge corrections, 21 runs: 2 to 3 s each on 4 vCPUs, summing to 46 s.", "Its runs, timed or not, include those on the perfect crystal, and the semilocal search for the defect's structures."]}}